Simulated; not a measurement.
{"formula": "TaNb4Pt", "space_group": "P2_1/m", "property": "optical response and colour of a metal", "method": {"name": "r²SCAN", "program": "dft", "known_error": "In our tests on 21 metals, its reflectance near 633 nm missed the measured one by 4 percentage points in the median, but by 19 to 28 in copper, TiN and AuAl₂, and in an earlier test by 38 in VN."}, "notes": ["The spectrum is that of independent particles, without local fields or spin–orbit coupling. The free electrons' damping isn't calculated, but taken as 0.1 eV. The transitions between bands are smeared by 0.1 eV, and their lifetimes, which would smooth peaks and dips, are left out.", "A reflectance is a flat surface's at normal incidence, and the colour is that of its mirror reflection in daylight. They and ε are means over polarisations. The film is free-standing and has that mean ε, and the sunlight is AM1.5G. The sphere is far smaller than the wavelength, and a value for a range is a mean over photon energy.", "The lowest plasmon is taken as the first energy at which ε₁ rises through zero with an ε₂ under 2, or under 5 if that zero is sharp. The strongest peak of energy loss can lie far higher. Over 8 eV ε₁ often grazes zero, so the plasmon can be many eV wide, and another zero could have counted. Its energy hasn't been tested against measurement."], "structure": {"cell": {"a": 2.797, "b": 9.334, "c": 7.974, "beta": 90.02}, "sites": [["Ta", "2e", 0.0133, 0.25, 0.4944], ["Nb", "2a", 0, 0, 0], ["Nb", "2e", 0.3344, 0.25, 0.8357], ["Nb", "4f", 0.3343, 0.504, 0.3334], ["Pt", "2e", 0.6716, 0.25, 0.1688]], "relaxed_in": "r²SCAN", "starting_structure": "a calculated one from the Alexandria database"}, "values": {"unscreened_plasma_energy_of_free_electrons_eV": 4.57, "least_unscreened_plasma_energy_over_polarisations_eV": 4.29, "polarisation_of_plasmon_and_onset": "in the direction in which the crystal conducts best", "lowest_plasmon_eV": 13.56, "interband_onset_eV": null, "reflectance_percent": {"450 nm": 57, "550 nm": 64, "633 nm": 67, "650 nm": 67}, "permittivity_at_633_nm": {"ε1": -11, "ε2": 28}, "interband_ε2": {"0.5 eV": 131, "0.75 eV": 89, "1 eV": 61, "1.25 eV": 50, "1.5 eV": 41, "2 eV": 27, "3 eV": 18, "5 eV": 14}, "plasmonic_quality_−ε1/ε2_at_633_nm": 0.38, "colour_CIELAB": {"L*": 84, "a*": 0, "b*": 6, "C*": 6}, "sunlight_absorbed_by_an_opaque_piece_percent": 31, "daylight_through_a_10_nm_film_percent": 17, "width_of_hyperbolic_range_eV": 0.0, "absorption_of_a_small_sphere_in_water_um2_per_um3": {"400 to 700 nm": 12, "700 to 1350 nm": 3.0}, "mean_interband_ε2_from_800_to_2500_nm": 69}, "ground_state": {"method": "r²SCAN", "program": "dft", "energy_above_hull_meV_per_atom": 92, "magnetic_order": "none"}, "notes_on_the_results": {"notes": ["The free electrons' plasma energy is 4.57 eV (4.9 at 20° from a, 4.5 at 20° from c and 4.3 along b). The plasmon is given for light polarised in the direction in which the crystal conducts best. With the transitions between bands, the lowest plasmon lies at 13.56 eV, where that polarisation's ε₁ rises through zero and ε₂, with the free electrons' part, is 1.8.", "For light polarised in the direction in which the crystal conducts best, the ε₂ of the transitions between bands is already over 1 at 0.3 eV, the lowest energy that is looked at, so no onset is given. A clear window, in which it stays under 1 just above the plasmon, is looked for only where the plasmon lies under 5 eV.", "At 633 nm, depending on the polarisation, the reflectance runs from 64 to 68%, a contrast of 4 points.", "The absorption of a small sphere of it in water has no strong, clear peak between 0.5 and 5 eV, but rises to 39 μm² per μm³ by 5 eV. The sphere's plasmon needs ε₁ near −3.5 and a small ε₂."]}, "run_times": {"this_property": ["r²SCAN single point with independent-particle optics (12 atoms, 288 k-points, 72-point k-mesh for the optics, 208 bands, k·p interpolation between the k-points): 52 s on 16 vCPUs (AMD EPYC)."]}}